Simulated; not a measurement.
{"formula": "RaCo2N2", "space_group": "I4/mcm", "property": "band gap", "method": {"name": "HSE06, without phonons or spin–orbit coupling", "program": "dft", "known_error": "In our tests on 44 magnetic insulators of 3d metals, HSE06 missed the measured gap, mostly an edge of absorption, by 0.7 eV on average, and was usually too wide."}, "notes": ["Whether the gap is direct is judged in the zone of the magnetic cell, which is twice as large as the crystal's primitive cell and folds its bands.", "HSE06 can open a false gap in a magnetic chalcogenide, pnictide or intermetallic compound of V, Cr, Fe, Co or Ni that is really a metal, or make a real gap far too wide: in one of our tests three times the measured one.", "HSE06 with spin–orbit coupling isn't set up here for magnets.", "Spin–orbit coupling, which is left out, may change this gap.", "The remaining notes are on the crystal's structure and ground state.", "One compound that might be among its lowest competing phases, RaCoN (structure by analogy, space group Pnma, with 60 atoms in its primitive cell), went uncalculated, so the energy above the hull may be too low.", "Nearly all the compounds of Ra from which the hull is built are copies of like elements' compounds, so a missing competing phase is likelier than usual.", "r²SCAN puts the magnetic metals Cr, Fe and Co too low in energy beside many of their compounds, so this crystal's energy above the hull may be too high."], "caution": "Some of these results are doubtful; see the notes after them.", "structure": {"cell": {"a": 6.069, "c": 9.389}, "sites": [["Ra", "4a", 0, 0, 0.25], ["Co", "8h", 0.1317, 0.6317, 0], ["N", "8h", 0.336, 0.836, 0]], "relaxed_in": "r²SCAN", "starting_structure": "a guess, made by putting other elements into another crystal's structure, with its cell estimated from like compounds, by learned potentials and a fit to DFT's volumes"}, "values": {"band_gap_eV": 1.32, "gap_type": "indirect", "least_direct_gap_eV": 1.4, "band_gap_with_spin_orbit_eV": null, "sizes_of_the_largest_moments_within_atomic_spheres_μB": {"Co": 1.85}}, "ground_state": {"method": "r²SCAN", "program": "dft", "energy_above_hull_meV_per_atom": 22, "band_gap_eV": 0.0, "band_gap_with_spin_orbit_eV": 0.0, "magnetic_order": "antiferromagnetic"}, "notes_on_the_results": {"notes": ["The moments change markedly in HSE06: one on Co is 1.85 μB, against 0.70 μB in r²SCAN.", "The structure was relaxed as a metal's, since r²SCAN leaves it no gap.", "The remaining notes are on the crystal's structure and ground state.", "DFT often gives a metal weak moments that the real one lacks, so this one's may not be real.", "In its magnetic order, a distortion strains the crystal by up to 0.5% and shifts atoms by up to 0.03 Å, which is averaged out in the structure that is given."]}, "run_times": {"this_property": ["HSE06 single point with band energies, 4 runs (20 atoms, 18 k-points, spin-polarised): from 49 s (bands at 7 k-points) to 1.8 min (bands at 12 k-points) on 32 vCPUs (Intel Xeon), summing to 4.7 min."]}}